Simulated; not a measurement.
{"formula": "Cs4Na3CeF12", "space_group": "Im-3m", "property": "plasma frequency and Fermi velocity", "method": {"name": "r²SCAN", "program": "The DFT code and BoltzTraP2 26.3.1", "known_error": "In our tests on 28 metals, its plasma frequencies missed the measured ones by 13% in the median and were mostly too high, most of all in the magnets Fe and FeSn, at 1.7 and 2.6 times the measured."}, "notes": ["BoltzTraP2 interpolated the bands from 489 irreducible k-points. The sums over the Fermi surface are at 300 K, without spin–orbit coupling, averaged over magnetic domains. The plasma frequency is Drude's, unscreened. All electrons are taken to have one mean free path λ, which isn't calculated. Correlations that make electrons heavier are left out.", "These are the figures of the magnetic order that is given, and can change much with that order.", "Where Ce's 4f states lie at the Fermi level, their correlation can make the real velocity and plasma frequency far lower.", "The remaining notes are on the crystal's structure and ground state.", "r²SCAN leaves the 4f electron of trivalent Ce at the Fermi level, which can make an insulator a metal. A partly filled 4f shell has several states in r²SCAN, and a calculation can end in one that is up to 0.1 eV per atom above the lowest.", "Without a U, r²SCAN can turn an insulating oxide or halide with moments into a metal.", "r²SCAN can give a metal moments that are too large, or that the real one lacks, and can choose the wrong order."], "caution": "The crystal's structure or ground state is in some doubt; see the notes after the results.", "values": {"plasma_frequency_eV": 0.41, "rms_fermi_velocity_1e5_m_per_s": 0.4, "resistivity_times_mean_free_path_1e-16_ohm_m2": 140, "spin_polarisation_of_current_percent": -100}, "structure": {"cell": {"a": 9.071}, "sites": [["Cs", "8c", 0.25, 0.25, 0.25], ["Na", "6b", 0, 0.5, 0.5], ["Ce", "2a", 0, 0, 0], ["F", "12d", 0.25, 0, 0.5], ["F", "12e", 0.2373, 0, 0]], "relaxed_in": "r²SCAN", "starting_structure": "a calculated one from the Alexandria database"}, "ground_state": {"method": "r²SCAN", "program": "dft", "energy_above_hull_meV_per_atom": 61, "magnetic_order": "ferromagnetic", "kind_of_order_is_decided_in_this_method": false}, "notes_on_the_results": {"notes": ["The mean plasma frequency is 0.00 eV for the majority spin and 0.41 eV for the minority spin, which add in squares. In these sums the two spins have 0.00 and 0.77 states per eV and atom. With one relaxation time, the current's spin polarisation is 100%, in favour of the minority spin.", "The remaining notes are on the crystal's structure and ground state.", "The magnetic order is undecided, since the lowest states are too close to rank with confidence.", "A distortion to a lower symmetry strains the crystal by up to 0.6% and shifts atoms by up to 0.06 Å, which is averaged out in the structure that is given.", "The ground state's Fermi level lies less than 0.1 eV below a gap of about 1.4 eV, with 1 hole between them for every 20 atoms."]}, "run_times": {"this_property": ["r²SCAN single point with band energies, 7 runs (20 atoms, 256 k-points, spin-polarised): from 14 s (bands at 32 k-points) to 2.3 min (bands at 320 k-points) on 16 vCPUs, summing to 9.9 min.", "BoltzTraP2, band interpolation and Boltzmann transport, 4 runs (20 atoms, 19 bands): from 6 s (32 irreducible k-points) to 9 s (489 irreducible k-points) on 4 vCPUs (Intel Xeon), summing to 29 s.", "Together these used 2.7 vCPU-hours."]}}